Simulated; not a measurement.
{"property": "how strain changes a point defect's energies", "host": "θ-phase CuAl2", "formula": "CuAl2", "defect": "Li on a site of Cu", "symbol": "Li_Cu", "method": "Plane-wave PAW DFT, in a supercell of 96 sites with 6×6×6 k-points, Methfessel–Paxton smearing of 0.2 eV and the defect's own symmetry, at 0 K and without vibrations, dispersion or spin–orbit coupling. It started on that site and was rattled and relaxed, and no other site was searched. PBEsol relaxed the atoms to 0.005 eV/Å without strain, and to 0.01 at each strain of the series. r²SCAN and RPBE each moved the atoms again, without strain. Each method has its own lattice and elastic constants, and its cutoff's middle is 390 eV in PBEsol, 450 eV in r²SCAN and 390 eV in RPBE. Each relaxed cell was searched for lower electronic states of that symmetry. A strained one starts from the unstrained structure and magnetic order, so another form may come lower under strain. Dipoles come from the stress less the perfect supercell's, averaged over the defect's own symmetry.", "known_error": "On about 4×4×4 k-points the main method (PBEsol, or RPBE in Fe, Co and Ni) missed 63 measured volumes of solutes and vacancies in elemental metals by just over 25% of their mean size on average, with every clear sign right, which narrowly fails a mark that was set beforehand. It was worst in iron and for both vacancies that were checked, whose contractions came out about twice the measured ones. No compound was checked. The series' departures from straight lines depend on the k-mesh, and are unsure.", "definitions": "Strain and stress are positive in tension. The conventional cell's a lies along x and its b in the plane of x and y, and tensors are listed as xx, yy, zz, yz, xz and xy. The elastic dipole is minus the formation energy's slope in the strain, with the atoms' chemical potentials fixed. The relaxation volume is that energy's slope in the pressure, where 1 Å³ is 6.24 meV/GPa. It's the crystal's change of volume at a fixed number of sites. An atom's listed neighbours are only its nearest, and may leave out bonds that are over about a tenth longer. Under biaxial strain the crystal is a film on the named plane with a free face, and under uniaxial stress a bar along the named direction with free sides, both by linear elasticity.", "notes": ["In this host the slopes under biaxial strain or uniaxial stress may depend on the k-mesh. In three of eight repeats on a finer k-mesh in non-cubic metals, a single defect's slope under biaxial strain or uniaxial stress moved by 12 to 17%, while its volume held."], "host_crystal": {"space_group": "I4/mcm", "a_b_c_Å": {"PBEsol": [5.999, 5.999, 4.818], "r²SCAN": [6.001, 6.001, 4.8], "RPBE": [6.107, 6.107, 4.913]}, "volume_per_atom_Å3": {"PBEsol": 14.45, "r²SCAN": 14.4, "RPBE": 15.27}, "bulk_modulus_GPa": {"PBEsol": 109, "r²SCAN": 114, "RPBE": 94}, "elastic_constants_in_PBEsol_GPa": {"C11": 186, "C12": 78, "C13": 65, "C33": 194, "C44": 33, "C66": 54}}, "structure_in_PBEsol": {"point_group_within_0.04_Å": "422", "in_words": "One Li has 2 Cu at 2.38 Å and 8 Al at 2.59 Å, and lies on a site of Cu, which in the perfect crystal has 10 neighbours at a mean 2.53 Å.", "nearest_atoms_Å": ["Li 0.00 0.00 0.00", "Cu 0.00 0.00 2.38", "Cu 0.00 0.00 -2.38", "Al 2.07 -0.97 1.23", "Al 2.07 0.97 -1.23", "Al 0.97 2.07 1.23", "Al -2.07 0.97 1.23", "Al -0.97 -2.07 1.23", "Al 0.97 -2.07 -1.23", "Al -0.97 2.07 -1.23", "Al -2.07 -0.97 -1.23"]}, "Bader_charges_and_volumes_in_PBEsol": "Li +0.78 e and 3.0 Å³; the perfect host's Al +0.90 e and 11.9 Å³; the perfect host's Cu -1.81 e and 19.5 Å³", "elastic_dipole_eV": {"PBEsol": [1.6, 1.6, 0.6, 0.0, 0.0, 0.0], "r²SCAN": [1.6, 1.6, 0.3, 0.0, 0.0, 0.0], "RPBE": [1.4, 1.4, 0.4, 0.0, 0.0, 0.0]}, "relaxation_volume_Å3": {"PBEsol": 1.8, "r²SCAN": 1.7, "RPBE": 1.8}, "slopes_of_the_formation_energy": {"meV_per_%_of_biaxial_strain": {"(0 0 1)": {"PBEsol": -27, "r²SCAN": -30, "RPBE": -26}}, "meV_per_%_of_strain_under_uniaxial_stress": {"[1 0 0]": {"PBEsol": -9, "r²SCAN": -9, "RPBE": -8}}}, "agreement_of_the_methods": "Each of the defect's volumes and slopes has 3 methods. Of the 3 that aren't close to zero, they agree on every sign, and their range is a median 12% of the largest size.", "series_in_PBEsol": {"hydrostatic_pressure": {"volume_change_%": [-1.5, 0.0, 1.5], "pressure_GPa": [1.69, 0.0, -1.58], "defect": {"change_in_formation_energy_meV": [17, 0, -20], "mean_distance_from_Li_to_its_2_nearest_Cu_Å": [2.36, 2.375, 2.389]}}, "biaxial_strain_on_(0 0 1)": {"strain_%": [-2.0, -1.0, 0.0, 1.0, 2.0], "stress_GPa": [-4.53, -2.26, 0.0, 2.13, 4.16], "volume_change_per_unit_strain": 1.33, "defect": {"change_in_formation_energy_meV": [45, 25, 0, -28, -61], "mean_distance_from_Li_to_its_2_nearest_Cu_Å": [2.411, 2.393, 2.375, 2.356, 2.338]}}, "uniaxial_stress_along_[1 0 0]": {"strain_%": [-1.0, 0.0, 1.0], "stress_GPa": [-1.43, 0.0, 1.45], "volume_change_per_unit_strain": 0.44, "defect": {"change_in_formation_energy_meV": [7, 0, -10], "mean_distance_from_Li_to_its_2_nearest_Cu_Å": [2.38, 2.375, 2.369]}}}, "run_times": ["PBEsol relaxation, in the DFT code (96 atoms): 31 s on 32 vCPUs (Intel Xeon).", "PBEsol relaxation and search for lower states of the perfect supercell, in the DFT code (96 atoms): 37 s on 32 vCPUs (AMD EPYC).", "PBEsol relaxation and search for lower states, in the DFT code (96 atoms): 233 s on 32 vCPUs (AMD EPYC 9755).", "PBEsol relaxations and searches for lower states under strain of the perfect supercell, in the DFT code, 3 runs (96 atoms): 70 to 139 s each on 32 vCPUs (AMD EPYC).", "PBEsol relaxations and searches for lower states under strain, in the DFT code, 3 runs (96 atoms): 327 to 656 s each on 32 vCPUs (AMD EPYC, Intel Xeon).", "r²SCAN relaxation and search for lower states of the perfect supercell, in the DFT code (96 atoms): 51 s on 32 vCPUs (AMD EPYC).", "r²SCAN relaxation and search for lower states, in the DFT code (96 atoms): 298 s on 32 vCPUs (Intel Xeon).", "RPBE relaxation and search for lower states of the perfect supercell, in the DFT code (96 atoms): 33 s on 32 vCPUs (AMD EPYC).", "RPBE relaxation and search for lower states, in the DFT code (96 atoms): 150 s on 32 vCPUs (Intel Xeon)."]}